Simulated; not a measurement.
{"material": "amorphous SiO₂/largely crystalline HfO₂ with an oxide layer of Yb", "family": "dipole layers between amorphous silica and largely crystalline hafnia", "design": {"dopant": "Yb", "codopant": null, "share": 50}, "added_cations_1e14_per_cm2": {"Yb": 7.26}, "method": "Learned potentials made this structure. NEP89 quenched the two films, and PET-MAD relaxed them, and then, with every mass set to 25 u, melted the middle of the stack at 5000 K, held it at 3200 K for 4.5 ps, cooled it to 1400 K in 9 ps and then to 100 K, and relaxed it. r²SCAN in VASP at 420 eV (PAW, Γ point, dipole correction) then relaxed it for up to 12 steps, towards 0.12 eV/Å. Atoms tagged 0 stayed where the potentials put them, and those tagged 2 moved as one body. A threshold shift is the vacuum step of a blank, which is the same stack with a layer of HfO₂, less this stack's. The learned potential is poor for open 4f shells, so it melted Lu in place of Yb, and only the DFT relaxation tells the two apart. There Yb is trivalent, with its 4f electrons held in the core, so their levels are left out of the gap. Our DFT code has no PAW file of Eu, Gd or Yb with 4f in the core, so VASP calculated these cells. The undoped ones are our DFT code's.", "check_against_measurements": "This method missed its check: for six elements, differences between mean shifts were 0.32 V off, where 0.25 was allowed and predicting no change gives 0.44. That supports a large change's direction, and not its size. The other quantities are unchecked. No measured shift was compared for Yb.", "limits": "There is no silicon channel, gate metal or fixed charge, and the layer was put at the interface by hand. The potentials have no explicit long-range electrostatics. PET-MAD's energies favour large dipoles more than r²SCAN's do, so it probably exaggerates differences between layers. The slab's free faces can set its gap. The melt's height is fixed by an assumed volume for each oxide, which the added thickness mostly repeats.", "note": "This is one small glass. Its step scatters from glass to glass by 0.6 to 1.2 V, depending on the layer, so only the mean of many is a prediction. A state's shares are of its weight inside VASP's PAW spheres, and another division would give other shares.", "zero_of_the_shifts": "The blank only adds HfO₂ to HfO₂, which should shift nothing, yet its vacuum step lies 0.26 ± 0.05 V from that of the stack with no layer, for an unknown cause. So the zero of these shifts is unsure by about that much, and those from the blank were mostly more negative than the measured ones.", "threshold_shift_of_all_cells_V": {"mean": -0.272, "standard_error": 0.088, "cells": 127, "mean_from_the_stack_with_no_layer": -0.004}, "r2SCAN": {"vacuum_step_hafnia_less_silica_eV": -0.424, "slab_gap_eV": 3.488, "highest_filled_state_shares": {"O": 0.93, "Si": 0.0, "Hf": 0.03, "Yb": 0.04}, "lowest_empty_state_shares": {"O": 0.62, "Si": 0.3, "Hf": 0.04, "Yb": 0.04}, "threshold_shift_V": -0.666, "largest_force_left_eV_per_angstrom": 0.787, "dopants": {"Yb": {"effective_coordination_number": 5.15, "oxygen_bond_angstrom": 2.191, "share_of_its_oxygens_on_Si": 0.43, "share_of_its_oxygens_on_Hf": 0.63}}, "Si_O_Si_bridges": 40, "oxygens_on_one_Si": 15, "O_O_bonds": 0}, "structure_from_the_learned_potentials": {"cell_angstrom": [10.5, 10.5, 29.0], "elements": "O O O Si O O Si Si O O O O O O Si O O Si Si O O O Si O O Si Si Si Si O O O Si Si O O O O O O O O O Si O Si O O O O O O Si Si Si O Si O Si O Si O O Si O Si Si O O O O O O O Hf Hf O O O Hf O O O Hf O Hf Hf O O O O Hf O Hf O O Hf O Hf O Hf O O Hf O Hf O O O O O O Hf O O O O Hf Hf Hf O O O O O Hf O Hf O O O Hf Hf Hf O O Hf O Hf O O O O O Yb O Yb Yb O O Yb Yb O O Yb Yb Yb O O O O O O O", "tags": "01010100010011000111100111110000001010000111001100110011100000001111001121211112211112222111111121111222212212222111221122211112121121122122112111111111111111111111", "positions_angstrom": [[1.491, 1.993, 8.825], [2.457, 3.722, 14.098], [9.067, 2.102, 5.319], [2.616, 9.892, 17.03], [9.126, 8.83, 7.476], [2.562, 6.768, 13.2], [10.117, 4.784, 8.2], [3.852, 3.66, 6.488], [1.049, 8.034, 7.543], [4.612, 8.11, 10.567], [8.272, 7.332, 5.476], [5.706, 0.946, 8.046], [7.456, 2.183, 9.7], [0.369, 10.142, 8.974], [5.2, 6.271, 7.102], [8.322, 10.027, 5.281], [3.523, 3.583, 8.048], [0.733, 0.926, 9.837], [0.884, 3.68, 13.69], [8.609, 3.652, 11.616], [6.322, 10.012, 12.651], [2.605, 4.09, 5.575], [10.39, 8.672, 8.479], [1.629, 0.466, 11.137], [8.942, 6.32, 11.707], [8.563, 2.214, 10.903], [7.484, 10.164, 11.572], [8.654, 5.04, 10.751], [1.323, 4.971, 5.95], [8.034, 4.657, 5.673], [4.728, 7.453, 6.096], [4.507, 6.543, 8.55], [7.152, 0.854, 8.797], [3.943, 8.838, 6.392], [2.252, 7.775, 9.992], [4.949, 4.838, 6.398], [9.982, 4.808, 9.783], [9.481, 3.463, 7.496], [6.614, 1.457, 5.6], [8.233, 0.871, 7.578], [0.058, 4.29, 5.21], [7.2, 10.161, 9.932], [0.732, 2.242, 12.929], [3.663, 7.856, 9.25], [1.112, 4.947, 7.578], [1.286, 8.006, 5.931], [9.981, 1.797, 10.273], [3.163, 3.13, 10.732], [4.82, 10.1, 5.966], [6.773, 6.34, 7.363], [7.272, 5.324, 10.039], [9.867, 7.896, 9.788], [9.26, 3.594, 5.879], [5.319, 1.043, 6.456], [2.737, 2.934, 9.274], [0.538, 5.064, 12.922], [1.726, 0.942, 12.758], [9.29, 6.03, 7.561], [9.034, 8.709, 5.852], [0.013, 8.662, 5.202], [8.076, 6.075, 6.48], [2.578, 8.879, 5.542], [1.52, 6.485, 5.453], [8.101, 0.973, 5.955], [2.245, 6.413, 20.122], [0.951, 6.592, 13.38], [9.577, 7.752, 11.357], [0.298, 3.755, 15.167], [3.565, 8.89, 7.971], [4.25, 2.17, 6.059], [1.348, 10.091, 13.545], [4.203, 8.788, 13.589], [6.793, 5.349, 23.091], [7.443, 4.241, 16.18], [4.081, 5.586, 23.191], [4.819, 9.146, 19.491], [3.674, 10.236, 18.248], [5.381, 2.16, 14.525], [4.763, 4.91, 12.362], [4.197, 1.684, 23.23], [8.105, 0.235, 23.233], [2.113, 8.348, 16.944], [5.323, 4.961, 17.78], [8.001, 10.472, 16.664], [0.99, 2.818, 17.671], [6.862, 7.277, 22.405], [1.298, 3.542, 21.622], [5.159, 7.299, 23.624], [10.378, 3.467, 23.21], [6.718, 1.724, 17.29], [6.599, 8.79, 18.36], [9.05, 5.251, 19.49], [0.385, 7.133, 14.768], [4.731, 0.07, 14.329], [8.039, 1.404, 20.959], [3.837, 2.578, 17.292], [9.455, 9.057, 23.026], [3.318, 9.458, 21.019], [3.813, 5.187, 19.298], [10.142, 7.313, 19.713], [7.253, 2.068, 19.204], [7.921, 8.035, 23.798], [8.208, 6.159, 21.26], [9.071, 5.086, 22.785], [5.588, 1.933, 21.798], [3.636, 1.898, 19.114], [2.611, 2.093, 22.149], [4.791, 5.373, 21.376], [0.154, 1.849, 21.06], [2.226, 4.999, 22.628], [2.875, 10.476, 23.39], [8.38, 8.99, 21.316], [6.283, 3.855, 21.643], [4.637, 7.182, 18.933], [9.391, 8.81, 17.318], [7.412, 4.037, 20.035], [10.154, 6.746, 23.271], [4.07, 8.913, 22.86], [6.144, 6.785, 17.557], [4.222, 3.319, 13.342], [4.528, 3.634, 23.705], [5.389, 10.494, 23.351], [7.916, 3.273, 22.689], [9.105, 2.922, 18.758], [6.015, 7.257, 15.655], [8.622, 8.533, 19.11], [7.84, 6.605, 18.591], [9.282, 1.778, 22.567], [8.218, 1.058, 11.959], [0.103, 0.329, 23.178], [5.744, 0.446, 19.803], [5.738, 3.372, 16.329], [6.725, 0.093, 21.725], [0.09, 1.321, 18.443], [1.832, 0.835, 19.668], [2.774, 7.327, 23.086], [1.584, 0.197, 21.657], [9.394, 1.354, 16.547], [1.19, 6.804, 21.879], [5.695, 8.748, 21.457], [10.406, 4.993, 21.116], [2.622, 3.567, 19.928], [0.732, 8.773, 21.994], [10.179, 5.307, 17.852], [5.713, 6.257, 11.041], [4.558, 4.523, 15.065], [4.633, 6.544, 14.08], [7.115, 8.531, 14.119], [2.65, 5.382, 17.665], [0.471, 7.725, 12.207], [2.29, 3.78, 16.39], [2.702, 8.561, 11.987], [3.354, 10.444, 15.713], [8.788, 9.552, 14.958], [0.289, 9.178, 15.416], [1.168, 6.835, 18.212], [9.372, 3.584, 16.665], [8.527, 8.898, 11.884], [3.319, 1.308, 13.031], [8.591, 0.21, 18.772], [5.166, 3.094, 19.654], [1.157, 0.118, 17.11], [6.306, 6.993, 12.869], [6.292, 10.067, 15.468]]}, "structure_after_r2SCAN": {"cell_angstrom": [10.5, 10.5, 29.0], "elements": "O O O Si O O Si Si O O O O O O Si O O Si Si O O O Si O O Si Si Si Si O O O Si Si O O O O O O O O O Si O Si O O O O O O Si Si Si O Si O Si O Si O O Si O Si Si O O O O O O O Hf Hf O O O Hf O O O Hf O Hf Hf O O O O Hf O Hf O O Hf O Hf O Hf O O Hf O Hf O O O O O O Hf O O O O Hf Hf Hf O O O O O Hf O Hf O O O Hf Hf Hf O O Hf O Hf O O O O O Yb O Yb Yb O O Yb Yb O O Yb Yb Yb O O O O O O O", "tags": "01010100010011000111100111110000001010000111001100110011100000001111001121211112211112222111111121111222212212222111221122211112121121122122112111111111111111111111", "positions_angstrom": [[1.491, 1.993, 8.825], [2.346, 3.626, 13.743], [9.067, 2.102, 5.319], [2.683, 9.73, 16.647], [9.126, 8.83, 7.476], [2.497, 6.626, 13.011], [10.117, 4.784, 8.2], [3.852, 3.66, 6.488], [1.049, 8.034, 7.543], [4.574, 8.104, 10.525], [8.272, 7.332, 5.476], [5.706, 0.946, 8.046], [7.381, 2.164, 9.736], [0.345, 10.169, 8.829], [5.2, 6.271, 7.102], [8.322, 10.027, 5.281], [3.523, 3.583, 8.048], [0.669, 0.908, 9.748], [0.763, 3.556, 13.397], [8.598, 3.612, 11.599], [6.234, 9.99, 12.466], [2.605, 4.09, 5.575], [10.39, 8.672, 8.479], [1.538, 0.334, 10.999], [8.856, 6.29, 11.628], [8.538, 2.17, 10.897], [7.472, 10.123, 11.498], [8.654, 4.981, 10.702], [1.323, 4.971, 5.95], [8.034, 4.657, 5.673], [4.728, 7.453, 6.096], [4.507, 6.543, 8.55], [7.152, 0.854, 8.797], [3.943, 8.838, 6.392], [2.198, 7.732, 9.934], [4.949, 4.838, 6.398], [10.027, 4.779, 9.788], [9.481, 3.463, 7.496], [6.614, 1.457, 5.6], [8.233, 0.871, 7.578], [0.058, 4.29, 5.21], [7.257, 10.119, 9.858], [0.614, 2.106, 12.668], [3.626, 7.853, 9.236], [1.112, 4.947, 7.578], [1.286, 8.006, 5.931], [9.902, 1.769, 10.148], [3.239, 2.991, 10.72], [4.82, 10.1, 5.966], [6.773, 6.34, 7.363], [7.32, 5.208, 9.888], [9.854, 7.92, 9.784], [9.26, 3.594, 5.879], [5.319, 1.043, 6.456], [2.757, 2.892, 9.265], [0.426, 4.977, 12.687], [1.63, 0.813, 12.604], [9.29, 6.03, 7.561], [9.034, 8.709, 5.852], [0.013, 8.662, 5.202], [8.076, 6.075, 6.48], [2.578, 8.879, 5.542], [1.52, 6.485, 5.453], [8.101, 0.973, 5.955], [2.238, 6.407, 19.681], [0.907, 6.446, 13.263], [9.52, 7.714, 11.334], [0.163, 3.572, 14.866], [3.565, 8.89, 7.971], [4.25, 2.17, 6.059], [1.261, 9.965, 13.392], [4.176, 8.674, 13.397], [6.805, 5.062, 22.637], [7.271, 4.316, 16.077], [4.093, 5.299, 22.737], [4.886, 8.936, 19.031], [3.765, 10.129, 17.851], [5.363, 2.103, 14.099], [4.685, 4.848, 12.058], [4.209, 1.396, 22.776], [8.117, -0.052, 22.779], [2.295, 8.174, 16.503], [5.141, 4.734, 17.456], [7.838, 10.328, 16.331], [1.114, 2.52, 17.406], [6.874, 6.99, 21.95], [1.311, 3.255, 21.167], [5.171, 7.012, 23.17], [10.39, 3.179, 22.756], [6.828, 1.651, 16.782], [6.747, 8.507, 17.728], [9.065, 4.938, 19.076], [0.42, 6.898, 14.707], [4.706, 0.032, 13.997], [8.081, 1.138, 20.514], [3.736, 2.468, 16.688], [9.467, 8.77, 22.572], [3.392, 9.255, 20.551], [3.661, 5.233, 18.858], [10.124, 6.899, 19.388], [7.201, 1.76, 18.801], [7.933, 7.748, 23.343], [8.22, 5.872, 20.806], [9.083, 4.799, 22.33], [5.6, 1.646, 21.343], [3.342, 1.828, 18.5], [2.623, 1.806, 21.694], [4.803, 5.086, 20.922], [0.165, 1.581, 20.606], [2.239, 4.712, 22.174], [2.888, 10.188, 22.936], [8.392, 8.703, 20.861], [6.295, 3.568, 21.188], [4.763, 7.002, 18.502], [9.898, 8.264, 17.158], [7.298, 3.758, 19.535], [10.166, 6.459, 22.816], [4.082, 8.626, 22.406], [6.235, 6.422, 17.141], [4.126, 3.22, 12.98], [4.54, 3.346, 23.251], [5.401, 10.207, 22.896], [7.928, 2.986, 22.235], [9.098, 2.637, 18.352], [5.946, 7.052, 15.318], [8.686, 8.21, 18.708], [7.882, 6.335, 18.224], [9.294, 1.491, 22.113], [8.237, 0.989, 11.937], [0.115, 0.042, 22.724], [6.136, -0.047, 19.334], [5.587, 3.274, 16.0], [6.737, -0.194, 21.27], [0.055, 1.062, 18.083], [1.804, 0.557, 19.243], [2.786, 7.04, 22.632], [1.596, -0.09, 21.203], [9.416, 1.054, 16.125], [1.202, 6.517, 21.425], [5.707, 8.46, 21.003], [10.42, 4.668, 20.669], [2.651, 3.492, 19.51], [0.744, 8.486, 21.539], [10.13, 4.968, 17.41], [5.67, 6.154, 10.77], [4.462, 4.397, 14.709], [4.582, 6.394, 13.784], [6.97, 8.382, 13.926], [2.536, 5.313, 17.225], [0.391, 7.661, 12.199], [2.127, 3.705, 16.018], [2.657, 8.496, 11.933], [3.341, 10.447, 15.366], [8.658, 9.192, 14.902], [0.202, 9.003, 15.297], [0.944, 6.734, 17.647], [9.16, 3.283, 16.289], [8.482, 8.859, 11.853], [3.214, 1.197, 12.805], [8.681, -0.149, 18.288], [5.153, 2.379, 18.996], [1.182, -0.123, 16.784], [6.256, 6.93, 12.56], [6.185, 9.992, 15.17]]}, "run_times": ["melt and quench of 2 cells with the learned potential PET-MAD, 64 runs (164 atoms): 2,050 to 5,884 s each on 4 vCPUs (AMD EPYC, Intel Xeon).", "r²SCAN relaxation in VASP, 128 runs (164 atoms): 921 to 14,231 s each on 16 vCPUs (AMD EPYC, Intel Xeon).", "HSE06 single point in VASP, 4 runs (164 atoms): 1,206 to 1,840 s each on 16 vCPUs (AMD EPYC)."]}